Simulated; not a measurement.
{"material": "amorphous SiO₂/largely crystalline HfO₂ with an oxide layer of 75% La and 25% Li", "family": "dipole layers between amorphous silica and largely crystalline hafnia", "design": {"dopant": "La", "codopant": "Li", "share": 25}, "added_cations_1e14_per_cm2": {"La": 5.44, "Li": 1.81}, "method": "Learned potentials made this structure. NEP89 quenched the two films, and PET-MAD relaxed them, and then, with every mass set to 25 u, melted the middle of the stack at 5000 K, held it at 3200 K for 4.5 ps, cooled it to 1400 K in 9 ps and then to 100 K, and relaxed it. r²SCAN at 500 eV (PAW, Γ point, dipole correction) then relaxed it for up to 12 steps, towards 0.12 eV/Å. Atoms tagged 0 stayed where the potentials put them, and those tagged 2 moved as one body. The undoped stacks' and crystalline oxides' values were calculated beforehand in the DFT code, with the same PAW files. A threshold shift is the vacuum step of a blank, which is the same stack with a layer of HfO₂, less this stack's.", "check_against_measurements": "This method missed its check: for six elements, differences between mean shifts were 0.32 V off, where 0.25 was allowed and predicting no change gives 0.44. That supports a large change's direction, and not its size. The other quantities are unchecked. No measured shift was compared for Li.", "limits": "There is no silicon channel, gate metal or fixed charge, and the layer was put at the interface by hand. The potentials have no explicit long-range electrostatics. PET-MAD's energies favour large dipoles more than r²SCAN's do, so it probably exaggerates differences between layers. The slab's free faces can set its gap. The melt's height is fixed by an assumed volume for each oxide, which the added thickness mostly repeats.", "note": "This is one small glass. Its step scatters from glass to glass by 0.6 to 1.2 V, depending on the layer, so only the mean of many is a prediction. A state's shares are as the DFT code divides it among the atoms, and another division would give other shares.", "zero_of_the_shifts": "The blank only adds HfO₂ to HfO₂, which should shift nothing, yet its vacuum step lies 0.26 ± 0.05 V from that of the stack with no layer, for an unknown cause. So the zero of these shifts is unsure by about that much, and those from the blank were mostly more negative than the measured ones.", "threshold_shift_of_all_cells_V": {"mean": -0.738, "standard_error": 0.068, "cells": 127, "mean_from_the_stack_with_no_layer": -0.471}, "r2SCAN": {"vacuum_step_hafnia_less_silica_eV": -0.557, "slab_gap_eV": 3.772, "highest_filled_state_shares": {"O": 0.96, "Si": 0.0, "Hf": 0.04, "Li": 0.0, "La": 0.0}, "lowest_empty_state_shares": {"O": 0.5, "Si": 0.01, "Hf": 0.36, "Li": 0.01, "La": 0.11}, "threshold_shift_V": -0.533, "largest_force_left_eV_per_angstrom": 0.069, "dopants": {"La": {"effective_coordination_number": 5.42, "oxygen_bond_angstrom": 2.42, "share_of_its_oxygens_on_Si": 0.2, "share_of_its_oxygens_on_Hf": 0.92}, "Li": {"effective_coordination_number": 3.14, "oxygen_bond_angstrom": 1.997, "share_of_its_oxygens_on_Si": 0.71, "share_of_its_oxygens_on_Hf": 0.57}}, "Si_O_Si_bridges": 42, "oxygens_on_one_Si": 12, "O_O_bonds": 0}, "structure_from_the_learned_potentials": {"cell_angstrom": [10.5, 10.5, 29.0], "elements": "O O O Si O O Si Si O O O O O O Si O O Si Si O O O Si O O Si Si Si Si O O O Si Si O O O O O O O O O Si O Si O O O O O O Si Si Si O Si O Si O Si O O Si O Si Si O O O O O O O Hf Hf O O O Hf O O O Hf O Hf Hf O O O O Hf O Hf O O Hf O Hf O Hf O O Hf O Hf O O O O O O Hf O O O O Hf Hf Hf O O O O O Hf O Hf O O O Hf Hf Hf O O Hf O Hf O O O O O O O Li O La O O O O O O La Li La O La La La", "tags": "010101000100110001111001111100000010100001110011001100111000000011110011212111122111122221111111211112222122122221112211222111121211211221221121111111111111111111", "positions_angstrom": [[1.491, 1.993, 8.775], [4.408, 8.003, 12.752], [9.067, 2.102, 5.269], [3.831, 0.699, 11.062], [9.126, 8.83, 7.426], [3.85, 3.76, 13.109], [10.117, 4.784, 8.15], [3.852, 3.66, 6.438], [1.049, 8.034, 7.493], [5.456, 8.409, 9.745], [8.272, 7.332, 5.426], [5.706, 0.946, 7.996], [7.305, 2.082, 9.803], [0.568, 10.114, 8.579], [5.2, 6.271, 7.052], [8.322, 10.027, 5.231], [3.523, 3.583, 7.998], [1.22, 0.614, 9.602], [5.258, 4.404, 12.657], [3.081, 7.524, 16.224], [0.089, 0.952, 10.682], [2.605, 4.09, 5.525], [10.39, 8.672, 8.429], [3.882, 2.051, 10.166], [2.388, 6.233, 12.623], [7.477, 2.758, 11.282], [6.347, 9.386, 10.608], [9.496, 5.136, 11.216], [1.323, 4.971, 5.9], [8.034, 4.657, 5.623], [4.728, 7.453, 6.046], [4.507, 6.543, 8.5], [7.152, 0.854, 8.747], [3.943, 8.838, 6.342], [9.609, 9.334, 12.27], [4.949, 4.838, 6.348], [10.178, 5.038, 9.722], [9.481, 3.463, 7.446], [6.614, 1.457, 5.55], [8.233, 0.871, 7.528], [0.058, 4.29, 5.16], [7.42, 10.029, 9.593], [4.804, 5.648, 11.634], [4.068, 7.946, 9.158], [1.112, 4.947, 7.528], [1.286, 8.006, 5.881], [8.198, 4.199, 11.101], [2.32, 4.08, 10.366], [4.82, 10.1, 5.916], [6.773, 6.34, 7.313], [9.053, 6.642, 11.692], [9.78, 8.192, 9.851], [9.26, 3.594, 5.829], [5.319, 1.043, 6.405], [2.784, 2.931, 9.321], [2.565, 10.445, 10.31], [3.711, 6.864, 11.899], [9.29, 6.03, 7.511], [9.034, 8.709, 5.802], [0.013, 8.662, 5.152], [8.076, 6.075, 6.43], [2.578, 8.879, 5.492], [1.52, 6.485, 5.403], [8.101, 0.973, 5.905], [5.315, 0.022, 11.122], [2.202, 1.159, 13.555], [8.986, 8.212, 11.302], [0.134, 8.626, 16.144], [3.565, 8.89, 7.921], [4.25, 2.17, 6.009], [3.467, 0.779, 12.631], [8.341, 1.798, 12.295], [6.81, 5.396, 23.141], [7.196, 3.842, 19.967], [4.098, 5.633, 23.241], [8.96, 7.566, 16.587], [6.047, 3.166, 11.914], [0.247, 1.952, 21.08], [9.6, 6.101, 15.319], [4.215, 1.73, 23.28], [8.122, 0.282, 23.283], [0.241, 10.281, 19.832], [1.861, 3.74, 19.734], [8.803, 10.09, 19.622], [1.069, 10.496, 13.788], [6.88, 7.324, 22.455], [1.316, 3.589, 21.672], [5.176, 7.346, 23.674], [10.396, 3.513, 23.26], [0.984, 1.018, 17.051], [4.395, 0.286, 17.402], [1.965, 4.189, 12.54], [1.759, 6.666, 19.912], [10.064, 0.779, 12.488], [8.262, 1.239, 20.909], [9.848, 2.417, 15.211], [9.472, 9.104, 23.076], [0.234, 3.497, 17.831], [3.146, 7.139, 18.18], [4.45, 5.541, 18.48], [7.074, 2.199, 18.591], [7.939, 8.082, 23.848], [8.225, 6.206, 21.31], [9.088, 5.133, 22.835], [5.605, 1.98, 21.848], [0.72, 1.65, 18.941], [2.629, 2.14, 22.199], [4.808, 5.42, 21.426], [9.322, 6.315, 18.263], [2.244, 5.046, 22.678], [2.893, 0.022, 23.44], [8.397, 9.037, 21.366], [6.3, 3.902, 21.693], [1.542, 4.333, 14.614], [3.248, 9.55, 21.134], [2.589, 9.056, 18.431], [10.171, 6.793, 23.321], [4.088, 8.96, 22.91], [1.188, 2.951, 16.03], [3.638, 3.755, 18.723], [4.545, 3.68, 23.755], [5.406, 0.041, 23.401], [7.933, 3.32, 22.739], [8.173, 8.969, 18.081], [7.142, 6.487, 16.414], [0.434, 5.333, 18.897], [2.546, 1.076, 19.638], [9.3, 1.825, 22.617], [3.002, 3.175, 17.035], [0.12, 0.376, 23.228], [6.992, 0.968, 16.878], [6.17, 9.601, 17.073], [6.742, 0.14, 21.775], [4.069, 10.118, 19.296], [9.088, 1.289, 18.45], [2.791, 7.374, 23.136], [1.602, 0.244, 21.707], [2.664, 1.622, 15.02], [1.208, 6.851, 21.929], [5.713, 8.794, 21.507], [5.081, 8.361, 18.438], [0.004, 5.13, 21.138], [0.75, 8.82, 22.044], [6.383, 0.178, 19.577], [1.664, 5.824, 17.456], [7.799, 8.99, 15.549], [2.656, 5.606, 9.298], [1.268, 2.212, 12.722], [1.347, 6.617, 15.008], [6.212, 5.04, 13.827], [7.333, 8.512, 11.564], [0.004, 4.632, 12.32], [7.316, 3.774, 17.347], [5.113, 2.543, 18.91], [3.123, 7.405, 10.376], [8.094, 4.368, 15.306], [4.266, 1.921, 16.39], [6.907, 5.861, 18.668], [5.134, 9.144, 15.474], [2.594, 9.798, 16.183], [6.183, 7.663, 14.227], [9.27, 0.374, 16.154]]}, "structure_after_r2SCAN": {"cell_angstrom": [10.5, 10.5, 29.0], "elements": "O O O Si O O Si Si O O O O O O Si O O Si Si O O O Si O O Si Si Si Si O O O Si Si O O O O O O O O O Si O Si O O O O O O Si Si Si O Si O Si O Si O O Si O Si Si O O O O O O O Hf Hf O O O Hf O O O Hf O Hf Hf O O O O Hf O Hf O O Hf O Hf O Hf O O Hf O Hf O O O O O O Hf O O O O Hf Hf Hf O O O O O Hf O Hf O O O Hf Hf Hf O O Hf O Hf O O O O O O O Li O La O O O O O O La Li La O La La La", "tags": "010101000100110001111001111100000010100001110011001100111000000011110011212111122111122221111111211112222122122221112211222111121211211221221121111111111111111111", "positions_angstrom": [[1.491, 1.993, 8.775], [4.181, 7.997, 12.596], [9.067, 2.102, 5.269], [3.881, 0.701, 10.97], [9.126, 8.83, 7.426], [3.762, 3.709, 13.002], [10.117, 4.784, 8.15], [3.852, 3.66, 6.438], [1.049, 8.034, 7.493], [5.366, 8.361, 9.813], [8.272, 7.332, 5.426], [5.706, 0.946, 7.996], [7.32, 2.109, 9.738], [0.575, 10.114, 8.57], [5.2, 6.271, 7.052], [8.322, 10.027, 5.231], [3.523, 3.583, 7.998], [1.174, 0.626, 9.628], [5.125, 4.373, 12.484], [2.816, 7.251, 15.941], [0.039, 0.938, 10.695], [2.605, 4.09, 5.525], [10.39, 8.672, 8.429], [3.896, 2.076, 10.116], [2.222, 6.138, 12.495], [7.447, 2.809, 11.204], [6.35, 9.354, 10.541], [9.446, 5.145, 11.19], [1.323, 4.971, 5.9], [8.034, 4.657, 5.623], [4.728, 7.453, 6.046], [4.507, 6.543, 8.5], [7.152, 0.854, 8.747], [3.943, 8.838, 6.342], [9.503, 9.384, 12.332], [4.949, 4.838, 6.348], [10.171, 5.064, 9.712], [9.481, 3.463, 7.446], [6.614, 1.457, 5.55], [8.233, 0.871, 7.528], [0.058, 4.29, 5.16], [7.412, 9.972, 9.504], [4.648, 5.634, 11.504], [4.008, 7.925, 9.151], [1.112, 4.947, 7.528], [1.286, 8.006, 5.881], [8.095, 4.294, 11.008], [2.27, 4.077, 10.306], [4.82, 10.1, 5.916], [6.773, 6.34, 7.313], [9.127, 6.667, 11.711], [9.791, 8.225, 9.869], [9.26, 3.594, 5.829], [5.319, 1.043, 6.405], [2.771, 2.921, 9.295], [2.566, 10.47, 10.287], [3.516, 6.819, 11.78], [9.29, 6.03, 7.511], [9.034, 8.709, 5.802], [0.013, 8.662, 5.152], [8.076, 6.075, 6.43], [2.578, 8.879, 5.492], [1.52, 6.485, 5.403], [8.101, 0.973, 5.905], [5.382, 0.067, 10.974], [2.296, 0.983, 13.377], [8.993, 8.245, 11.324], [-0.21, 8.384, 15.901], [3.565, 8.89, 7.921], [4.25, 2.17, 6.009], [3.655, 0.767, 12.559], [8.301, 1.88, 12.216], [6.437, 5.119, 22.87], [6.904, 3.586, 19.744], [3.725, 5.356, 22.969], [8.655, 7.298, 16.406], [5.972, 3.177, 11.764], [-0.127, 1.684, 20.808], [9.271, 5.853, 15.12], [3.841, 1.454, 23.009], [7.749, 0.005, 23.011], [-0.052, 10.013, 19.585], [1.441, 3.435, 19.431], [8.517, 9.835, 19.401], [1.257, 10.253, 13.503], [6.506, 7.047, 22.183], [0.943, 3.312, 21.4], [4.803, 7.069, 23.402], [10.023, 3.237, 22.989], [0.744, 0.742, 16.809], [4.109, 0.078, 17.228], [1.879, 4.07, 12.428], [1.424, 6.36, 19.649], [10.044, 0.85, 12.582], [7.889, 0.975, 20.63], [9.922, 1.757, 14.568], [9.099, 8.827, 22.804], [-0.086, 3.24, 17.417], [2.818, 6.874, 17.894], [4.097, 5.265, 18.241], [6.788, 1.94, 18.392], [7.565, 7.805, 23.576], [7.852, 5.93, 21.038], [8.715, 4.856, 22.563], [5.232, 1.703, 21.576], [0.42, 1.415, 18.663], [2.255, 1.863, 21.927], [4.435, 5.144, 21.154], [8.968, 6.046, 18.059], [1.871, 4.769, 22.406], [2.52, -0.254, 23.168], [8.024, 8.76, 21.094], [5.927, 3.625, 21.421], [1.367, 4.132, 14.471], [2.862, 9.261, 20.871], [2.27, 8.784, 18.15], [9.798, 6.516, 23.049], [3.714, 8.683, 22.639], [1.024, 2.644, 15.756], [3.326, 3.49, 18.588], [4.172, 3.404, 23.484], [5.033, -0.236, 23.129], [7.56, 3.044, 22.468], [7.887, 8.723, 17.87], [6.841, 6.243, 16.21], [0.104, 5.061, 18.607], [2.228, 0.827, 19.397], [8.926, 1.548, 22.346], [2.703, 2.947, 16.895], [-0.253, 0.099, 22.956], [6.723, 0.745, 16.663], [5.888, 9.398, 16.934], [6.369, -0.136, 21.503], [3.704, 9.831, 19.06], [8.817, 1.047, 18.224], [2.418, 7.097, 22.865], [1.228, -0.033, 21.436], [2.63, 1.439, 14.883], [0.835, 6.574, 21.657], [5.34, 8.518, 21.236], [4.759, 8.086, 18.198], [-0.368, 4.852, 20.86], [0.377, 8.543, 21.772], [6.07, -0.109, 19.281], [1.262, 5.671, 17.17], [7.508, 8.745, 15.377], [2.519, 5.595, 9.205], [1.382, 2.072, 12.568], [1.004, 6.428, 14.769], [6.05, 5.022, 13.658], [7.316, 8.462, 11.495], [-0.1, 4.499, 12.267], [6.982, 3.521, 17.14], [4.829, 2.321, 18.744], [2.959, 7.357, 10.261], [7.715, 4.21, 15.141], [4.022, 1.715, 16.257], [6.557, 5.612, 18.483], [4.845, 8.966, 15.327], [2.424, 9.557, 15.877], [5.935, 7.529, 14.043], [9.015, 0.045, 15.959]]}, "run_times": ["melt and quench of 2 cells with the learned potential PET-MAD, 64 runs (162 atoms): 2,010 to 5,324 s each on 4 vCPUs (AMD EPYC, Intel Xeon).", "r²SCAN relaxation, 127 runs (162 atoms): 122 to 1,111 s each on 16 vCPUs (AMD EPYC, Intel Xeon).", "HSE06 single point, 4 runs (162 atoms): 418 to 564 s each on 16 vCPUs (AMD EPYC)."]}